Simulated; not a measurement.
{"formula": "Rb2RuCl6", "space_group": "Fm-3m", "property": "magnetic ground state among collinear orders", "method": {"name": "r²SCAN+rVV10", "program": "dft", "known_error": "On insulators without a U in our tests, it told rightly whether a magnet has a net moment or is an antiferromagnet in 124 of 135, missed measured ordered moments by 0.4 μB on average, and gave an order to 9 of 22 that really have none. Its competing phases and elements may have used any of our builds. Put on one zero, their energies agreed within 0.13 meV per atom in nine of ten, but about one magnetic run in fifty ended in another state."}, "notes": ["The moments are spins alone, and a site's is that within a sphere whose radius is about 0.4 of its atom's shortest bond. That holds only a third to three quarters of a 4d or 5d ion's spin.", "Without a U, the gap in r²SCAN+rVV10 of a compound with moments on an open d shell can be several times too narrow."], "caution": "Some of these results are doubtful; see the notes after them.", "values": {"magnetic_order": "ferromagnetic", "kind_of_order_is_decided_in_this_method": false, "net_moment_μB_per_formula_unit": 2.0, "magnetisation_T": 0.099, "site_moments_μB": {"Ru": 1.35, "Cl": 0.05}, "list_of_orders_from_another_structure_or_filling": [{"order": "spins opposed in 7/12 of the Ru–Ru pairs at 6.91 Å", "energy_meV_per_magnetic_atom": -87}, {"order": "spins opposed in 2/3 of the Ru–Ru pairs at 6.91 Å", "energy_meV_per_magnetic_atom": -59}, {"order": "spins opposed in half of the Ru–Ru pairs at 6.91 Å", "energy_meV_per_magnetic_atom": -13.3}, {"order": "parallel spins", "energy_meV_per_magnetic_atom": 0}]}, "structure": {"cell": {"a": 9.806}, "sites": [["Rb", "8c", 0.25, 0.25, 0.25], ["Ru", "4a", 0, 0, 0], ["Cl", "24e", 0.2383, 0, 0]], "relaxed_in": "r²SCAN+rVV10", "starting_structure": "a calculated one, made by putting other elements into a structure from the Materials Project or the Crystallography Open Database and relaxing it with the learned potential PET-OMat"}, "ground_state": {"method": "r²SCAN+rVV10", "program": "dft", "energy_above_hull_meV_per_atom": 0}, "notes_on_the_results": {"notes": ["By their coarse meshes of k-points, the list's energies can be several meV off.", "The magnetic order is undecided, since the lowest states are too close to rank with confidence. One of them has opposed spins and no net moment, and the values are for another.", "No state is clearly lower than this one, of those found from nine collinear starts. The list's distances and energies, per Ru, are from rougher runs with fewer k-points, on the structure to which parallel spins first relaxed. With the two compared states relaxed and with the full k-points, the best other state lies 0.3 meV per Ru lower. That is so slight that parallel spins are shown by convention. The list leaves out the state without moments, which lies at +534. In the list, the states at −13.3 and 0 are metals.", "Parallel spins gain 92 meV per Ru on leaving the crystal's symmetry, under which the electrons share a degenerate level's orbitals equally. That comes from filling some of those orbitals rather than others, together with the distortion, and mostly from the filling if the atoms hardly move.", "A distortion to a lower symmetry strains the crystal by up to 0.4%, which is averaged out in the structure that is given.", "The list is from before parallel spins gained 92 meV per Ru, so its differences hold much of that gain, and aren't couplings of the spins.", "The ground state leaves out spin–orbit coupling, which is strong on Ru, and can change or remove the moments, and with them the order and any gap."]}}